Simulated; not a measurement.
{"formula": "Co3Pt", "space_group": "Pmmm", "property": "optical response and colour of a metal", "method": {"name": "r²SCAN", "program": "dft", "known_error": "In our tests on 21 metals, its reflectance near 633 nm missed the measured one by 4 percentage points in the median, but by 19 to 28 in copper, TiN and AuAl₂, and in an earlier test by 38 in VN."}, "notes": ["The spectrum is that of independent particles, without local fields or spin–orbit coupling. The free electrons' damping isn't calculated, but taken as 0.1 eV. The transitions between bands are smeared by 0.1 eV, and their lifetimes, which would smooth peaks and dips, are left out.", "A reflectance is a flat surface's at normal incidence, and the colour is that of its mirror reflection in daylight. They and ε are means over polarisations. The film is free-standing and has that mean ε, and the sunlight is AM1.5G. The sphere is far smaller than the wavelength, and a value for a range is a mean over photon energy.", "These are the figures of the magnetic order that is given, and can change much with that order. The plasma energy and colour can be far off if the moments are false.", "The lowest plasmon is taken as the first energy at which ε₁ rises through zero with an ε₂ under 2, or under 5 if that zero is sharp.", "The remaining notes are on the crystal's structure and ground state.", "r²SCAN puts the magnetic metals Cr, Fe and Co too low in energy beside many of their compounds, so one that has been made can seem unstable, most of all where that element is among its competing phases.", "r²SCAN can give a metal moments that are too large, or that the real one lacks, and can choose the wrong order."], "caution": "The crystal's structure or ground state is in some doubt; see the notes after the results.", "values": {"unscreened_plasma_energy_of_free_electrons_eV": 6.36, "least_unscreened_plasma_energy_over_polarisations_eV": 5.84, "polarisation_of_plasmon_and_onset": "along a", "lowest_plasmon_eV": null, "interband_onset_eV": null, "reflectance_percent": {"450 nm": 61, "550 nm": 65, "633 nm": 66, "650 nm": 66}, "permittivity_at_633_nm": {"ε1": -10, "ε2": 24}, "interband_ε2": {"0.5 eV": 83, "0.75 eV": 66, "1 eV": 52, "1.25 eV": 38, "1.5 eV": 30, "2 eV": 23, "3 eV": 16, "5 eV": 5.9}, "plasmonic_quality_−ε1/ε2_at_633_nm": 0.43, "colour_CIELAB": {"L*": 84, "a*": -1, "b*": 3, "C*": 3}, "sunlight_absorbed_by_an_opaque_piece_percent": 29, "daylight_through_a_10_nm_film_percent": 18, "width_of_hyperbolic_range_eV": 0.0, "absorption_of_a_small_sphere_in_water_um2_per_um3": {"400 to 700 nm": 13, "700 to 1350 nm": 3.3}, "mean_interband_ε2_from_800_to_2500_nm": 52}, "structure": {"cell": {"a": 2.654, "b": 3.449, "c": 5.297}, "sites": [["Co", "1a", 0, 0, 0], ["Co", "2t", 0.5, 0.5, 0.2228], ["Pt", "1c", 0, 0, 0.5]], "relaxed_in": "r²SCAN", "starting_structure": "a calculated one from the Alexandria database"}, "ground_state": {"method": "r²SCAN", "program": "dft", "energy_above_hull_meV_per_atom": 62, "magnetic_order": "ferromagnetic"}, "notes_on_the_results": {"notes": ["The free electrons' plasma energy is 6.36 eV (6.9 along a, 6.3 along b and 5.8 along c). The plasmon is given for light polarised along a, where the crystal conducts best. That polarisation's ε₁ first rises through zero at 9.79 eV, but with an ε₂ of 2.6 that is too damped to count as a plasmon. With such a loss a zero counts only if its width is under a fifth of its energy, and this one's width is more than that energy. That polarisation has no plasmon up to 24 eV.", "For light polarised along a, the ε₂ of the transitions between bands is already over 1 at 0.3 eV, the lowest energy that is looked at, so no onset is given.", "At 633 nm, depending on the polarisation, it reflects 64% along a, 68% along b and 65% along c, a contrast of 4 points.", "The absorption of a small sphere of it in water has no strong, clear peak between 0.5 and 5 eV, but rises to 90 μm² per μm³ by 5 eV. The sphere's plasmon needs ε₁ near −3.5 and a small ε₂.", "From 7.41 eV to 7.55 eV, ε₁ is negative for one polarisation and positive for another. But to count as hyperbolic it has to be larger in size than ε₂ in both, and no such range is 0.05 eV wide. Within that stretch it comes nearest at 7.48 eV, where ε is −0.97 + 4.2i along a, 0.04 + 4.0i along b and −0.62 + 3.8i along c.", "The remaining notes are on the crystal's structure and ground state.", "The crystal lies 62 meV per atom above another structure of this formula, one from the Materials Project in space group P6_3/mmc."]}, "run_times": {"this_property": ["r²SCAN single point with independent-particle optics (4 atoms, 4,212 k-points, 2,106-point k-mesh for the optics, 77 bands, k·p interpolation between the k-points, spin-polarised): 95 s on 16 vCPUs (Intel Xeon)."]}}